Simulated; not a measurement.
{"formula": "Na3PbCl6", "space_group": "R-3", "property": "relaxed structure and formation energy", "method": {"name": "r²SCAN+rVV10", "program": "dft"}, "notes": ["A learned potential took the relaxation's first steps, and DFT finished it. No distortion of lower symmetry was looked for, except any that an order of spins or orbitals brings, so the crystal may be unstable against one.", "The values with spin–orbit coupling rest on a further run, with no atom moved. All the others leave it out. In our tests on four compounds of Pb, formation energies lay 0.12 eV per atom below measured enthalpies on average without the coupling, and 0.03 below with it.", "The hull is built from a list of measured and predicted phases of these elements, in the same method. Most of those were relaxed by a learned potential and then loosely by DFT, which in a few left the potential's cell as it was.", "Without spin–orbit coupling, which lowers free atoms of Tl, Pb, Bi and Po, the cohesive energy is too high.", "A label such as Pb1 counts that element's sites, in the structure's order.", "The formation energy is relative to bcc Na, fcc Pb and Cl₂ molecules.", "Our list of phases has no other structure of this formula, so none was compared."], "caution": "Some of these results are doubtful; see the notes after them.", "structure": {"cell": {"a": 11.692, "c": 13.645}, "sites": [["Na", "18f", 0.0556, 0.4558, 0.3745], ["Pb", "3a", 0, 0, 0], ["Pb", "3b", 0, 0, 0.5], ["Cl", "18f", 0.0087, 0.2192, 0.8973], ["Cl", "18f", 0.0438, 0.1904, 0.3857]], "relaxed_in": "r²SCAN+rVV10", "before_relaxation": {"source": "a calculated one from the Alexandria database", "space_group": "R-3", "cell": {"a": 12.149, "c": 13.638}, "sites": [["Na", "18f", 0.0536, 0.4579, 0.3722], ["Pb", "3a", 0, 0, 0], ["Pb", "3b", 0, 0, 0.5], ["Cl", "18f", 0.0141, 0.2183, 0.8986], ["Cl", "18f", 0.0456, 0.1874, 0.3854]]}}, "values": {"formation_energy_eV_per_atom": -1.688, "energy_above_hull_meV_per_atom": 60, "cohesive_energy_eV_per_atom": 3.13, "band_gap_eV": 0.56, "gap_is_direct": false, "least_direct_gap_eV": 0.64, "density_g_per_cm3": 3.01, "volume_Å3_per_atom": 26.93, "magnetic_order": "none", "formation_energy_with_spin_orbit_eV_per_atom": -1.661, "band_gap_with_spin_orbit_eV": 0.56, "least_direct_gap_with_spin_orbit_eV": 0.65, "dimensions_of_bonding": 3, "is_polar": false, "nearest_neighbours_Å": {"Pb–Cl": 2.55, "Na–Cl": 2.67}, "neighbours": {"Na": "6 Cl at 2.67 to 3.04 Å", "Pb1": "6 Cl at 2.88 Å [PbCl₆ octahedron, angles 82 to 98°]", "Pb2": "6 Cl at 2.55 Å [PbCl₆ octahedron, angles 87 to 93°]", "Cl1": "3 Na (1 at 2.67, 1 at 2.71 and 1 at 2.78 Å) and 1 Pb at 2.88 Å", "Cl2": "1 Pb at 2.55 Å and 3 Na (1 at 2.88, 1 at 2.92 and 1 at 3.04 Å)"}, "shortest_distances_of_other_pairs_Å": {"Na–Na": 3.98}, "lowest_mixture_of_other_formulas": [{"formula": "NaCl", "space_group": "Fm-3m", "share_of_atoms": 0.6, "formation_energy_eV_per_atom": -2.147, "structure_is_from": "the Materials Project"}, {"formula": "PbCl2", "space_group": "Pnma", "share_of_atoms": 0.3, "formation_energy_eV_per_atom": -1.464, "structure_is_from": "the Materials Project"}, {"formula": "Cl2", "space_group": "Cmce", "share_of_atoms": 0.1, "formation_energy_eV_per_atom": -0.207, "structure_is_from": "the Materials Project"}], "energy_above_that_mixture_meV_per_atom": 60}, "notes_on_the_results": {"notes": ["With a gap as narrow as this crystal's, r²SCAN+rVV10 can put the wrong valley lowest, as it does in Ge.", "Through its 6 Cl, Na shares edges with 4 Na and 2 Pb, and corners with 4 Na (Na–Cl–Na 123 to 138°) and 2 Pb. Through its 6 Cl, each Pb shares edges with 6 Na, and corners with 6 Na.", "The relaxed crystal is itself among the listed phases, one from Alexandria.", "No moments survive from a start with parallel spins.", "The band gap is indirect, from the zone-boundary point k = (0.5, 0, 0.5) to Γ. The least direct gap lies at a point near k = (0.17, 0.01, 0.01). Here k is in the reciprocal axes of the conventional cell.", "Spin–orbit coupling changes the gap by at most a third, and on average narrows the direct gaps by under a third of the least one, so the bands are taken not to be inverted by it.", "At its size, the gap in r²SCAN+rVV10 is typically 20 to 40% too narrow, by our tests, and can be under half the real one."], "on_the_method": {"known_error": "On compounds with a large volume per atom in our tests, it missed measured formation enthalpies by 0.06 eV per atom and volumes by 1.7% on average. Its competing phases and elements may have used any of our builds. Put on one zero, their energies agreed within 0.13 meV per atom in nine of ten, but about one magnetic run in fifty ended in another state."}}, "run_times": {"relaxation_and_ground_state": ["The learned potential PET-MAD, first guess at the structure, which DFT may not use (20 atoms): 9 s on 4 vCPUs (Intel Xeon).", "r²SCAN+rVV10 single point, 2 runs (20 atoms): 5 s (3×3×3 k-mesh, spin-polarised) and 7 s (81 k-points) on 16 vCPUs.", "r²SCAN+rVV10 single point (20 atoms, 3×3×3 k-mesh): 14 s on 4 vCPUs (Intel Xeon).", "r²SCAN+rVV10 relaxation (20 atoms, 54 k-points, 7 steps): 14 s on 16 vCPUs (Intel Xeon).", "r²SCAN+rVV10 single point with band energies, 3 runs (20 atoms, 54 k-points): from 13 s (bands at 40 k-points) to 14 s (bands at 15 k-points) on 16 vCPUs, summing to 41 s.", "r²SCAN+rVV10+SOC single point with band energies, 2 runs (20 atoms, 3×3×3 k-mesh): 14 s (with a search for the band edges over many further k-points) and 23 s (bands at 11 k-points) on 16 vCPUs (Intel Xeon).", "Together these used 29 vCPU-minutes."]}}